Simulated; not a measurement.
{"formula": "Ti2FeNiSb2", "space_group": "R3m", "property": "phonon spectrum", "method": {"name": "harmonic phonons by finite displacements in r²SCAN", "program": "The DFT code for the forces and phonopy 4.13 for the interpolation, with our own scripts for the force constants and sums", "known_error": "In our tests of r²SCAN on insulators without moments, the highest optical frequency at Γ, without any longitudinal shift, was typically 1.3% from the measured one (91 crystals) and the entropy at 298 K 1.2% (62), with nine in ten within about 6 and 4%, but one soft polar mode was 30% too low."}, "notes": ["The force constants are from frozen waves at 4 distinct wavevectors, on a superlattice that is at least 8 Å across.", "The LO–TO splitting is from Born charges and ε∞ found by perturbation theory with r²SCAN.", "The optical frequencies at Γ are without the shift of the longitudinal modes.", "On a superlattice under 10 Å across the displacements may be off by 5% or more, since it has few of the long waves on which they rest.", "The sums over the modes are given whether or not the crystal survives to each temperature, and leave out anharmonicity and thermal expansion.", "An instability between the calculated wavevectors could be missed, as could a weak one to a uniform strain.", "The Debye temperature is that of a Debye spectrum with the same mean frequency, and can lie far from the usual one, which rests on the sound waves.", "The dispersion's lines are in the reciprocal axes of the conventional cell, and run from Γ up to the wave that doubles the primitive cell. A point with * is interpolated, which is least sure for the lowest branches, and can make a real mode imaginary. At ζ = 0 the longitudinal modes have their shift for that direction. On a superlattice under 10 Å across, a low mode with * can be off by half or more, as one was in our test of HfVGe.", "Wavevectors q are in the reciprocal axes of the conventional cell.", "The values leave out spin–orbit coupling."], "caution": "The crystal's structure or ground state is in some doubt; see the notes after the results.", "structure": {"cell": {"a": 4.176, "c": 20.228}, "sites": [["Ti", "3a", 0, 0, 0], ["Ti", "3a", 0, 0, 0.4927], ["Fe", "3a", 0, 0, 0.1182], ["Ni", "3a", 0, 0, 0.6221], ["Sb", "3a", 0, 0, 0.2447], ["Sb", "3a", 0, 0, 0.7483]], "relaxed_in": "r²SCAN", "starting_structure": "a calculated one from the Materials Project"}, "values": {"has_imaginary_modes": false, "highest_frequency_cm-1": 340, "optical_frequencies_at_gamma_cm-1": [125, 125, 180, 205, 205, 228, 237, 237, 238, 251, 251, 266, 271, 271, 295], "highest_longitudinal_frequency_at_gamma_cm-1": 338, "frequencies_at_zone_boundary_cm-1": {"q = (0, 0, 3/2)": [79, 79, 82, 82, 126, 136, 213, 213, 223, 236, 236, 237, 251, 251, 271, 271, 290, 340], "q = (1/2, 0, 1/2)": [110, 123, 124, 132, 141, 147, 204, 210, 219, 231, 240, 247, 253, 259, 266, 267, 290, 321], "q = (0, 1/2, 1)": [111, 113, 122, 125, 128, 178, 205, 211, 214, 230, 234, 242, 262, 265, 267, 268, 288, 316]}, "dispersion_cm-1": {"(ζ, 0, 0)": {"ζ = 0": [0, 0, 0, 125, 125, 180, 205, 207, 228, 237, 237, 238, 251, 252, 266, 271, 295, 333], "ζ = 3/8*": [101, 109, 123, 124, 141, 155, 205, 206, 221, 234, 238, 248, 255, 257, 267, 270, 281, 325], "ζ = 3/4*": [78, 80, 108, 127, 147, 164, 201, 202, 216, 229, 235, 245, 256, 258, 267, 269, 299, 325], "ζ = 9/8*": [61, 74, 99, 108, 113, 159, 206, 211, 222, 231, 235, 244, 252, 254, 263, 270, 304, 328], "ζ = 3/2": [111, 113, 122, 125, 128, 178, 205, 211, 214, 230, 234, 242, 262, 265, 267, 268, 288, 316]}, "(ζ, ζ, 0)": {"ζ = 0": [0, 0, 0, 125, 125, 180, 205, 207, 228, 237, 237, 238, 251, 252, 266, 271, 295, 333], "ζ = 1/6*": [80, 95, 118, 130, 134, 152, 207, 212, 219, 233, 239, 245, 250, 261, 265, 273, 279, 327], "ζ = 1/4*": [105, 114, 125, 128, 152, 161, 205, 210, 216, 233, 234, 246, 255, 264, 269, 276, 280, 313], "ζ = 1/3*": [113, 122, 129, 131, 152, 155, 206, 212, 214, 232, 236, 244, 256, 266, 267, 287, 289, 294], "ζ = 1/2": [111, 113, 122, 125, 128, 178, 205, 211, 214, 230, 234, 242, 262, 265, 267, 268, 288, 316]}, "(0, 0, ζ)": {"ζ = 0": [0, 0, 0, 125, 125, 180, 205, 205, 231, 237, 237, 241, 251, 251, 271, 271, 280, 338], "ζ = 3/8*": [21, 21, 36, 122, 122, 177, 206, 206, 230, 237, 237, 240, 251, 251, 271, 271, 282, 338], "ζ = 3/4*": [42, 42, 71, 112, 112, 169, 209, 209, 227, 236, 236, 238, 251, 251, 271, 271, 285, 339], "ζ = 9/8*": [62, 62, 98, 98, 103, 154, 212, 212, 224, 236, 236, 237, 251, 251, 271, 271, 288, 340], "ζ = 3/2": [79, 79, 82, 82, 126, 136, 213, 213, 223, 236, 236, 237, 251, 251, 271, 271, 290, 340]}}, "density_of_states": {"bin_width_cm-1": 20, "percent_of_modes": [0, 0, 1, 1, 3, 9, 10, 7, 2, 0, 16, 11, 14, 14, 5, 3, 3]}, "mean_frequency_cm-1": 208, "mean_frequency_by_element_cm-1": {"Ti": 233, "Fe": 253, "Ni": 207, "Sb": 160}, "debye_temperature_of_the_mean_frequency_K": 399, "widest_gap_cm-1": 20, "branch_groups": [{"branches": 6, "range_cm-1": [0, 180], "kinetic_energy_percent": {"Sb": 71, "Ti": 13}}, {"branches": 12, "range_cm-1": [200, 340], "kinetic_energy_percent": {"Ti": 43, "Fe": 22, "Ni": 21, "Sb": 15}}], "zero_point_energy_meV_per_atom": 38.7, "vibrational_free_energy_meV_per_atom": {"50 K": 38, "100 K": 36, "200 K": 22, "298 K": -1, "600 K": -117, "1000 K": -328}, "vibrational_entropy_J_per_K_mol_atoms": {"50 K": 1.5, "100 K": 7.2, "200 K": 19.0, "298 K": 27.7, "600 K": 44.3, "1000 K": 56.8}, "isochoric_heat_capacity_J_per_K_mol_atoms": {"50 K": 4.1, "100 K": 12.7, "200 K": 20.5, "298 K": 22.8, "600 K": 24.4, "1000 K": 24.7}, "isochoric_specific_heat_at_298_K_J_per_g_K": 0.301, "mean_on_site_force_constant_N_per_m": {"Ti": 161, "Fe": 224, "Ni": 157, "Sb": 211}, "rms_displacement_along_one_axis_at_298_K_Å": {"Ti": 0.067, "Fe": 0.06, "Ni": 0.067, "Sb": 0.062}, "rms_displacement_along_one_axis_at_0_K_Å": {"Ti": 0.041, "Fe": 0.037, "Ni": 0.039, "Sb": 0.032}, "rms_displacement_by_axis_at_298_K_Å": {"Ti": {"c": 0.066, "perpendicular to c": 0.067}, "Fe": {"c": 0.062, "perpendicular to c": 0.06}, "Ni": {"c": 0.065, "perpendicular to c": 0.068}, "Sb": {"c": 0.062, "perpendicular to c": 0.062}}}, "ground_state": {"method": "r²SCAN", "program": "dft", "energy_above_hull_meV_per_atom": 0, "magnetic_order": "none"}, "notes_on_the_results": {"notes": ["The zone's boundary is listed only where a wave doubles the cell. The softest mode there has 54% of its kinetic energy on Sb, 18% on Ni, 17% on Ti and 11% on Fe, and moves the atoms mostly perpendicular to c.", "The remaining notes are on the crystal's structure and ground state.", "Without spin–orbit coupling, a narrow gap in r²SCAN of a compound of Sb, Te, Hg or Tl can be too wide as well as too narrow."]}, "run_times": {"this_property": ["r²SCAN single point, 43 runs: from 12 s (6 atoms, 256 k-points) to 58 s (12 atoms, 128 k-points) on 4 vCPUs (AMD EPYC), summing to 31 min.", "r²SCAN DFPT permittivity and Born charges with their ground state (6 atoms, 256 k-points, further k-points of its own for the field's response): 11 s on 16 vCPUs (AMD EPYC).", "phonopy, phonon spectrum and thermal properties from given force constants (6 atoms): 2 s on 4 vCPUs (Intel Xeon).", "phonopy, phonon density of states from given force constants (6 atoms): 2 s on 4 vCPUs (Intel Xeon).", "phonopy, phonon dispersion from given force constants (6 atoms): 2 s on 4 vCPUs (Intel Xeon).", "Together these used 2.1 vCPU-hours."]}}